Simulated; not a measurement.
{"formula": "FeNi2P", "space_group": "Pnma", "property": "relaxed structure and formation energy", "method": {"name": "r²SCAN", "program": "dft", "known_error": "On magnetic metals in our tests, it missed measured formation enthalpies by 0.08 eV per atom and volumes by 2% on average. Its competing phases and elements may have used any of our builds. Put on one zero, their energies agreed within 0.13 meV per atom in nine of ten, but about one magnetic run in fifty ended in another state."}, "notes": ["A learned potential took the relaxation's first steps, and DFT finished it. No distortion of lower symmetry was looked for, except any that an order of spins or orbitals brings, so the crystal may be unstable against one.", "The hull is built from a list of measured and predicted phases of these elements, in the same method. Most of those were relaxed by a learned potential and then loosely by DFT, which in a few left the potential's cell as it was.", "In our tests the cohesive energies of 22 transition metals missed by 0.4 eV per atom on average, and a compound carries its elements' errors in proportion.", "The states at the Fermi level are averaged over about 0.1 eV.", "The formation energy is relative to ferromagnetic bcc Fe, ferromagnetic fcc Ni and black P (measured enthalpies usually start from red P or else from white P, which lies higher).", "Our list of phases has no other structure of this formula, so none was compared.", "r²SCAN puts the magnetic metals Cr, Fe and Co too low in energy beside many of their compounds, so one that has been made can seem unstable, most of all where that element is among its competing phases. In our tests, the formation energies of CoSb, Co₂P, Zr₂Co, HfCo₂, FeGe, FeSi and Cr₃Si lay about 0.1 to 0.2 eV per atom above measured ones, but those of Pt's alloys with Cr or Fe (CrPt₃, FePt, FePt₃ and Fe₃Pt) lay about as far below.", "r²SCAN can give a metal moments that are too large, or that the real one lacks, and can choose the wrong order."], "caution": "Some of these results are doubtful; see the notes after them.", "values": {"formation_energy_eV_per_atom": -0.344, "energy_above_hull_meV_per_atom": 55, "cohesive_energy_eV_per_atom": 4.68, "band_gap_eV": 0.0, "states_at_fermi_level_per_eV_per_atom": 0.41, "unenhanced_sommerfeld_coefficient_mJ_per_K2_per_mol_of_atoms": 0.97, "density_g_per_cm3": 7.51, "volume_Å3_per_atom": 11.29, "magnetic_order": "ferromagnetic", "kind_of_order_is_decided_in_this_method": false, "net_moment_μB_per_formula_unit": 3.12, "dimensions_of_bonding": 3, "is_polar": false, "nearest_neighbours_Å": {"Ni–P": 2.21, "Fe–P": 2.37}, "neighbours": {"Fe": "3 P (1 at 2.37, 1 at 2.42 and 1 at 2.46 Å) and 10 Ni at 2.66 to 2.80 Å", "Ni": "3 P (2 at 2.21 and 1 at 2.24 Å), 4 Ni (1 at 2.47 and 3 at 2.52 Å) and 5 Fe at 2.66 to 2.80 Å", "P": "6 Ni (4 at 2.21 and 2 at 2.24 Å) and 3 Fe (1 at 2.37, 1 at 2.42 and 1 at 2.46 Å)"}, "shortest_distances_of_other_pairs_Å": {"Fe–Fe": 3.39}, "lowest_mixture_of_other_formulas": [{"formula": "Ni2P", "space_group": "Fm-3m", "share_of_atoms": 0.562, "formation_energy_eV_per_atom": -0.524, "structure_is_from": "Alexandria"}, {"formula": "Fe4Ni5P3", "space_group": "P1", "share_of_atoms": 0.25, "formation_energy_eV_per_atom": -0.381, "structure_is_from": "the Materials Project"}, {"formula": "Fe8Ni", "space_group": "I4/mmm", "share_of_atoms": 0.188, "formation_energy_eV_per_atom": -0.044, "structure_is_from": "Alexandria"}], "energy_above_that_mixture_meV_per_atom": 55}, "structure": {"cell": {"a": 6.357, "b": 6.407, "c": 4.436}, "sites": [["Fe", "4c", 0.0407, 0.25, 0.1107], ["Ni", "8d", 0.1749, 0.0572, 0.6043], ["P", "4c", 0.3809, 0.25, 0.8943]], "relaxed_in": "r²SCAN", "before_relaxation": {"source": "a calculated one from the Alexandria database", "space_group": "Pnma", "cell": {"a": 6.239, "b": 6.604, "c": 4.402}, "sites": [["Fe", "4c", 0.0302, 0.25, 0.1019], ["Ni", "8d", 0.1775, 0.0594, 0.6093], ["P", "4c", 0.3797, 0.25, 0.9165]]}}, "notes_on_the_results": {"notes": ["Through its 3 P, Fe shares edges with 2 Ni, and corners with 6 Fe (Fe–P–Fe 91 to 138°) and 14 Ni. Through its 3 P, Ni shares edges with 1 Fe and 2 Ni, and corners with 7 Fe and 11 Ni (Ni–P–Ni 70 to 143°).", "The Ni₂P in the mixture lies 33 meV per atom below a measured form, which is in space group P-62m (COD 1537576).", "The magnetic order is undecided, since the lowest states are too close to rank with confidence."]}, "run_times": {"relaxation_and_ground_state": ["The learned potential PET-OMat, first guess at the structure, which DFT may not use (16 atoms): 10 s on 4 vCPUs (AMD EPYC).", "r²SCAN single point, 2 runs (16 atoms): 19 s (54 k-points, spin-polarised) and 37 s (250 k-points, light settings) on 4 vCPUs (Intel Xeon).", "r²SCAN single point, 23 runs (spin-polarised): from 20 s (16 atoms, 250 k-points, light settings) to 2.0 min (32 atoms, 256 k-points) on 16 vCPUs (Intel Xeon), summing to 18 min.", "r²SCAN relaxation, 6 runs (spin-polarised): from 35 s (16 atoms, 210 k-points, 7 steps) to 4.2 min (32 atoms, 96 k-points, 10 steps) on 16 vCPUs (Intel Xeon), summing to 12 min.", "r²SCAN single point with band energies (16 atoms, 512 k-points, bands at 225 k-points, spin-polarised): 89 s on 16 vCPUs (Intel Xeon).", "Together these used 8.3 vCPU-hours."]}}